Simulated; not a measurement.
{"subject": "Diffusion of one Y adatom on bare MgO(100)", "series": ["Adatoms on bare MgO(100), in which the adatom changes", "Y adatoms on bare faces of compounds and semiconductors, in which the substrate changes"], "substrate": "The cell has Mg₄₈O₄₈ and one adatom, in 11.87 × 11.87 Å at 90°, and is 19.7 Å high. The slab was cut from the bulk crystal, with 3 planes, of which the lowest is held. Its back is bare. Its lattice constants are r²SCAN+rVV10's. The clean slab was relaxed in each semilocal method, also from one random shake, which found nothing lower by over 0.02 eV.", "method": {"r²SCAN+rVV10": "Plane-wave PAW in the DFT code, with a cutoff of 570 eV (the middle of a smooth one), 2 × 2 k-points shifted off Γ, Gaussian smearing of 0.01 eV extrapolated to zero, and a dipole correction. Spin is collinear, with a free moment. Each site and saddle is converged to 0.03 eV/Å on DFT's own forces, and each saddle's DFT curvature along its path is negative or nearly zero, unless a doubt says otherwise. Forces had an SCF tolerance of 1e-6 eV an atom, which is looser than the default. Each energy had the default, and the program's search for lower electronic states.", "rev-vdW-DF2": "Converged in the same way in the same cell, with a cutoff of 510 eV. Its points began at r²SCAN+rVV10's, and it had no search of its own for other sites or paths.", "PBEsol": "Converged in the same way in the same cell, with a cutoff of 510 eV. Its points began at r²SCAN+rVV10's, and it had no search of its own for other sites or paths.", "HSE06+D3(BJ)": "Single points on r²SCAN+rVV10's structures, at 510 eV, with the search for lower electronic states. D3 has its published weights, under which its coefficients can jump along a path, so the barriers are HSE06's without it. Only each route's highest saddle was repeated.", "search": "The learned potential PET-MAD-S v1.6.0, corrected to this case's 17 r²SCAN+rVV10 points, proposed the structures. From 6 unlike places it found 1 site and traced 1 path between sites. Exchange with the surface's atoms isn't covered. Every energy here is DFT's, but which sites a saddle joins, and the stability of each point in other directions, rest on that corrected potential. One more round let routes stop at minima beneath the surface that lie above the lowest site, and gave no clearly lower route on the corrected potential.", "left_out": "The energies have no zero-point or thermal part, and no spin–orbit coupling. The cell is neutral, and the surface has no defects but those named."}, "known_errors": ["Against 87 measured barriers on flat faces, mostly of metals, r²SCAN+rVV10's median error is 26% (0.08 eV), more often too high than too low, which misses our mark of 20%. Between cases that share an adatom or a substrate and differ by over 0.1 eV, it has the right order in 169 of 186 pairs, with a mean error of 47% of the mean difference. The measurements have errors too, and those of different laboratories sometimes differ severalfold. Only 9 of them aren't on metals (Ge(001), Si(001), TiO2(110), graphene), and there the median error is 31% (0.09 eV), or 26% in PBEsol.", "Against 26 measured adsorption energies of metal atoms, nearly all on metals, r²SCAN+rVV10's median error is 26% (0.53 eV; always guessing the measured median gives 15%), and it binds too strongly in 21. That misses our mark of 10%.", "A harder search from other starts, begun on another potential, was made for 19 random cases of this sort (4 slower ones, on the less symmetric faces above all, had not ended, and may do worse). It changed 1 of 18 barriers by over 0.03 eV (+0.12 eV), and 3 more had a value in only one of the searches. Rearranged structures are only met by chance, and it met one over 0.1 eV below the usual search's lowest in 4 of those cases. In one its lowest site was 0.1 eV (3%) lower.", "Thicker or wider slabs of this sort weren't tried with an adatom."], "meanings": "An adsorption energy is from the clean slab and the free atom, and is negative where the atom binds. A barrier for hopping is the highest saddle on the lowest route that was found from the adatom's lowest site to a copy of it, less that site's energy. A structure counts as rearranged, and not as a site, if an atom of the slab has left its place, or if the adatom lies over 2 Å below where it would touch the slab from above (by covalent radii).", "doubts": ["Some of these results are doubtful; see the notes after them."], "energies_eV": {"barrier for hopping, in the easiest direction": {"r²SCAN+rVV10": 0.722, "rev-vdW-DF2": 0.714, "PBEsol": 0.713, "HSE06": 0.753}, "adsorption energy": {"r²SCAN+rVV10": -1.827, "rev-vdW-DF2": -1.762, "PBEsol": -1.92, "HSE06+D3(BJ)": -1.952}}, "agreement_between_methods": ["The barrier for hopping spans 0.040 eV among these 4 methods, or 6% of their mean size.", "The adsorption energy spans 0.190 eV among these 4 methods, or 10% of their mean size.", "They agree on the sign of each energy that more than one of them gives."], "rates_per_second": {"about": "At 25, 100, 250 and 400 °C, for crossing one copy of that saddle from the site that its barrier counts from, by transition-state theory with no tunnelling or recrossing. Every method takes r²SCAN+rVV10's prefactors, which treat the adatom alone, on a held slab, as a quantum harmonic oscillator. The prefactors haven't been checked against measurements, and an error of 0.1 eV in a barrier changes a rate 49-fold at 25 °C and 5.6-fold at 400 °C.", "hopping, in the easiest direction": {"prefactor": "1.6e12, 1.6e12, 1.6e12, 1.6e12 (from vibrations of 1.6, 1.6 and 5.8 THz at the site, and 2.8 and 3.5 THz across the saddle)", "r²SCAN+rVV10": "1.0e0, 2.8e2, 1.8e5, 6.2e6", "rev-vdW-DF2": "1.4e0, 3.6e2, 2.1e5, 7.2e6", "PBEsol": "1.4e0, 3.7e2, 2.1e5, 7.3e6", "HSE06": "3.0e-1, 1.1e2, 8.9e4, 3.7e6", "fastest_over_slowest": "4.7, 3.5, 2.4, 2"}}, "routes_in_r²SCAN+rVV10": {"barrier for hopping, in the easiest direction": "Routes of this height span the whole plane. On the corrected potential one of them has 1 move, of 3.0 Å, and advances by (-3.0, 0.0) Å."}, "sites_and_saddles_in_r²SCAN+rVV10": {"lowest site": {"nearest_neighbours_A": "1 O at 2.11, 4 Mg at 3.26", "height_over_the_clean_slab's_outermost_atom_A": 2.4, "most_displaced_atom_of_the_slab": "O, by 0.30 Å", "adatom's_Bader_charge_e": 0.13, "adatom's_Hirshfeld_moment_muB": 0.73, "cell's_moment_muB": 1.0, "highest_filled_and_lowest_empty_level_at_the_sampled_k_points_from_the_vacuum_eV": {"r²SCAN+rVV10": [-2.92, -1.79], "HSE06+D3(BJ)": [-2.91, -1.61]}, "atoms_around_the_adatom_A": "Y 0.00 0.00 0.00; O 0.00 0.00 -2.11; Mg 1.55 -1.55 -2.41; Mg 1.55 1.56 -2.41; Mg -1.56 -1.55 -2.41; Mg -1.56 1.56 -2.41; O 2.97 0.00 -2.43; O 0.00 -2.97 -2.43; O 0.00 2.97 -2.43; O -2.97 0.00 -2.43"}, "saddle of the hop": {"energy_over_the_lowest_site_eV": 0.722, "nearest_neighbours_A": "1 O at 2.58, 1 O at 2.59, 2 Mg at 2.88", "height_over_the_clean_slab's_outermost_atom_A": 2.31, "most_displaced_atom_of_the_slab": "O, by 0.17 Å", "adatom's_Bader_charge_e": 0.19, "adatom's_Hirshfeld_moment_muB": 0.77, "cell's_moment_muB": 1.0, "highest_filled_and_lowest_empty_level_at_the_sampled_k_points_from_the_vacuum_eV": {"r²SCAN+rVV10": [-2.84, -1.99], "HSE06+D3(BJ)": [-3.08, -1.76]}, "adatom's_rough_share_of_the_motion_along_the_path": 0.88, "atoms_around_the_adatom_A": "Y 0.00 0.00 0.00; O -1.43 0.00 -2.15; O 1.44 0.00 -2.15; Mg 0.00 -1.61 -2.39; Mg 0.00 1.61 -2.39; Mg -2.97 -1.50 -2.31; Mg -2.97 1.50 -2.31; Mg 2.98 -1.50 -2.31; Mg 2.98 1.50 -2.31; O -1.49 -3.00 -2.35; O -1.49 3.00 -2.35; O 1.50 -3.00 -2.35; O 1.50 3.00 -2.35"}}, "clean_surface": {"band_edges_on_a_Γ_centred_2x2_mesh_from_the_vacuum_eV": {"r²SCAN+rVV10": [-5.46, -1.36], "HSE06+D3(BJ)": [-6.11, -1.22]}, "the_same_at_the_k_points_of_the_adatom's_runs,_which_can_miss_the_edges": {"r²SCAN+rVV10": [-5.54, -1.15], "HSE06+D3(BJ)": [-6.19, -1.01]}}, "free_atom": {"moment_muB": {"r²SCAN+rVV10": 1.0, "rev-vdW-DF2": 1.0, "PBEsol": 1.0, "HSE06+D3(BJ)": 1.0}}, "notes_on_the_results": {"doubts": ["For the saddle of the hop, the program warned in rev-vdW-DF2 that some electron density remains in the middle of the vacuum.", "For the saddle of the hop, the program warned in PBEsol that some electron density remains in the middle of the vacuum."]}, "run_times": ["r²SCAN+rVV10 relaxation of a clean slab (96 atoms): 101 s on 16 vCPUs (AMD EPYC).", "search for sites and paths on the learned potential PET-MAD-S v1.6.0 (97 atoms): 124 s on 8 vCPUs (AMD EPYC).", "r²SCAN+rVV10 single points that steer the search in the DFT code, 5 runs (97 atoms): 13 to 21 s each on one H100.", "search for sites and paths on the learned potential PET-MAD-S v1.6.0, corrected to the DFT points so far, 4 runs (97 atoms): 55 to 212 s each on 8 vCPUs (AMD EPYC, Intel Xeon).", "r²SCAN+rVV10 points that settle a minimum, and its search for lower states, in the DFT code (97 atoms): 40 s on one H100.", "r²SCAN+rVV10 points that settle a saddle, and its search for lower states, in the DFT code (97 atoms): 66 s on one H100.", "r²SCAN+rVV10 single point of a clean slab, with the search for lower states, in the DFT code (96 atoms): 78 s on 16 vCPUs (AMD EPYC).", "r²SCAN+rVV10 states of a free atom in the DFT code (1 atoms): 90 s on 8 vCPUs (AMD EPYC).", "r²SCAN+rVV10 single point of a clean slab, for its band edges, in the DFT code (96 atoms): 11 s on one H200.", "r²SCAN+rVV10 single points for the adatom's vibrations in the DFT code, 2 runs (97 atoms): 28 to 37 s each on one H100.", "rev-vdW-DF2 relaxation of a clean slab, 2 runs (96 atoms): 23 to 86 s each on 16 vCPUs (AMD EPYC).", "rev-vdW-DF2 single point of a clean slab, with the search for lower states, in the DFT code (96 atoms): 56 s on 16 vCPUs (AMD EPYC).", "rev-vdW-DF2 states of a free atom in the DFT code (1 atoms): 54 s on 8 vCPUs (AMD EPYC 9755).", "rev-vdW-DF2 points that settle a minimum, and its search for lower states, in the DFT code (97 atoms): 28 s on one H100.", "rev-vdW-DF2 points that settle a saddle, and its search for lower states, in the DFT code (97 atoms): 67 s on one H100.", "PBEsol relaxation of a clean slab, 2 runs (96 atoms): 11 to 59 s each on 16 vCPUs (AMD EPYC).", "PBEsol single point of a clean slab, with the search for lower states, in the DFT code (96 atoms): 64 s on 16 vCPUs (AMD EPYC).", "PBEsol states of a free atom in the DFT code (1 atoms): 20 s on 8 vCPUs (AMD EPYC 9755).", "PBEsol points that settle a minimum, and its search for lower states, in the DFT code (97 atoms): 26 s on one H100.", "PBEsol points that settle a saddle, and its search for lower states, in the DFT code (97 atoms): 110 s on one H100.", "HSE06+D3(BJ) single point of a clean slab, with the search for lower states, in the DFT code (96 atoms): 37 s on one H200.", "HSE06+D3(BJ) states of a free atom in the DFT code (1 atoms): 75 s on 8 vCPUs (Intel Xeon 6975P-C).", "HSE06+D3(BJ) single point of a clean slab, for its band edges, in the DFT code (96 atoms): 11 s on one H200.", "HSE06+D3(BJ) single points, with the search for lower states, in the DFT code (97 atoms): 81 s on one H100."]}